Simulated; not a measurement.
{"formula": "SnSe", "space_group": "Pnma", "property": "an insulator's gap by self-consistent GW, the same whatever the starting functional", "method": {"name": "QSGW, starting from the crystal as relaxed in r²SCAN+rVV10", "program": "VASP 6.6.1; our DFT code", "as_run": ["QSGW, by VASP on top of our DFT code's G₀W₀, on the structure that r²SCAN+rVV10 relaxed in our DFT code, without spin–orbit coupling or phonons. Starting from HSE06, the levels and orbitals are iterated in both G and the screening."], "by_quantity": ["band gap, least direct gap: QSGW"], "in_general": "Quasiparticle self-consistent GW iterates the levels and orbitals until they reproduce themselves, so it doesn't depend on the starting functional. Its screening lacks the attraction between electrons and holes and is too weak, so its gaps were 0.55 eV wider than measured ones on average over 154 crystals (Großmann and colleagues, 2025). Spin–orbit coupling and phonons, which both narrow gaps, are left out. Our DFT code calculates the first step and VASP the further cycles. Our own scripts extrapolate the first step in plane waves and k-points, add the cycles' change, corrected for their coarse mesh, and interpolate onto denser bands."}, "notes": ["QSGW, by VASP on top of our DFT code's G₀W₀, on the structure that r²SCAN+rVV10 relaxed in our DFT code, without spin–orbit coupling or phonons. Starting from HSE06, the levels and orbitals are iterated in both G and the screening.", "Spin–orbit coupling on Sn can narrow the gap by tenths of an eV or more where its p or d states form a band edge, above all a degenerate one."], "values": {"band_gap_by_QSGW_in_eV": 1.46, "least_direct_gap_by_QSGW_in_eV": 1.71}, "structure": {"cell": {"a": 11.528, "b": 4.121, "c": 4.576}, "sites": [["Sn", "4c", 0.1179, 0.25, 0.1161], ["Se", "4c", 0.3536, 0.25, 0.0145]], "relaxed_in": "r²SCAN+rVV10", "starting_structure": "a calculated one from the Materials Project"}, "notes_on_the_results": {"notes": ["Band gap by QSGW: 1.46 eV, indirect, from a point near k = (0, 0, 0.44) to a point near k = (0, 0.33, 0). The least direct gap is 1.71 eV, at a point near k = (0, 0.32, 0). Here k is in the reciprocal axes of the conventional cell.", "Between the two edge states HSE06 gives a gap of 1.04 eV, one step of GW from it gives 1.36 and QSGW gives 1.46."], "on_the_method": {"caveats": ["The numerical error is about ±0.10 eV, its largest part from the first step's extrapolations."], "uncertainty_of_the_calculation": {"band gap": "0.1 eV"}}}, "run_times": {"this_calculation": ["Our DFT code, G₀W₀@HSE06 quasiparticle energies with their ground state (8 atoms, 30 k-points, 554 bands, 100 eV screening cutoff): 10 min on 16 vCPUs (Intel Xeon).", "Our DFT code, G₀W₀@HSE06 quasiparticle energies with their ground state (8 atoms, 64 k-points, 554 bands, 100 eV screening cutoff): 17 min on 60 vCPUs (AMD EPYC).", "Our DFT code, G₀W₀@r²SCAN quasiparticle energies with their ground state, 3 runs (8 atoms, 4 k-points): from 2.0 min (554 bands, 100 eV screening cutoff) to 11 min (1,122 bands, 165 eV screening cutoff) on 4 vCPUs (Intel Xeon), summing to 16 min.", "Our DFT code, G₀W₀@r²SCAN quasiparticle energies with their ground state (8 atoms, 4 k-points, 2,146 bands, 260 eV screening cutoff): 13 min on 16 vCPUs (Intel Xeon).", "Our DFT code, r²SCAN+rVV10 single point with band energies, 2 runs (8 atoms, 48 k-points): 12 s (bands at 27 k-points) and 13 s (bands at 1 k-point) on 4 vCPUs (Intel Xeon)."]}}